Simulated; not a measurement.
{"series": "Ir(EtCp)(cod)* + O* → Ir(cyclo[CCH2CH2CHCHCH2CH2CH])(EtCp)* + OH* (EtCp is ethylcyclopentadienyl, C7H9) (cod is 1,5-cyclooctadiene, C8H12), on the clean faces of conductors", "what_changes": "the face", "about": "These values are gathered from the members' own records, and the series may have further members that aren't given here. A pair of members is compared in the methods that have both. The methods disagree on it if two put it in opposite orders, each by more than any stated margin, and it's otherwise too close to tell if one is within that margin. Signs are counted likewise. A percentage is null where the mean size is within the margin. Agreement between methods doesn't show that they're right.", "quantities": [{"quantity": "the reaction's energy, in eV", "methods_and_checks": ["Plane-wave PAW DFT. rev-vdW-DF2 made the structures and vibrations, from starts that learned potentials proposed, and r²SCAN+rVV10, optB88-vdW and RPBE are single points on those structures. optB88-vdW is close kin to rev-vdW-DF2, so their agreement shows little, and RPBE has no dispersion, so it binds large fragments too weakly. A star marks what is adsorbed. Each fragment is alone in its cell on a clean face, where a film that grows is crowded and rough. Energies are electronic, with no zero-point energy unless they say so. Against 9 binding energies of H, O and small molecules on Ru, Rh and Ir, derived from measurements, the mean absolute error was 0.33 eV (29% of the mean size) in rev-vdW-DF2, 0.49 (43%) in r²SCAN+rVV10, 0.33 (29%) in optB88-vdW and 0.29 (25%) in RPBE. In rev-vdW-DF2, all of them were too strong. RPBE's error is mostly that of NH₃ and two alkanes, which it binds too weakly or not at all. In rev-vdW-DF2, 7 differences between them of over 0.2 eV (0.61 on average) were 25% off, and 100% had the right sign. So rev-vdW-DF2 missed our pass mark (0.2 eV and 25%, with differences under 50% off and 85% right in sign). Trends between faces are barely tested. No measured case had a halogen, a precursor or a large ligand, or was on Mo or a compound. In all 26 whole reactions that were checked against tabulated enthalpies (of metal halides, carbonyls and RuO₄), all four methods put the way from the gaseous precursor to the film too far uphill, by a mean 1.6 to 1.9 eV a molecule (47% to 57% of the mean size). Their spread doesn't show this error, and how it's shared among the steps is unknown."], "members": [{"member": "Ir(100)", "note": "Ir(EtCp)(cod)* is taken as it lands from the gas, with no full bond from its Ir to the slab. A form with one may be much lower, and may be the one in which it lands on another face. Ir(cyclo[CCH2CH2CHCHCH2CH2CH])(EtCp)* has a ring that lies on the slab, and holds its Ir by only one carbon, so it's well on the way to splitting.", "rev-vdW-DF2": -3.53, "r²SCAN+rVV10": -4.01, "optB88-vdW": -3.29, "RPBE": -1.82}, {"member": "Ir(111)", "note": "Ir(EtCp)(cod)* is taken as it lands from the gas, with no full bond from its Ir to the slab. A form with one may be much lower, and may be the one in which it lands on another face. Ir(cyclo[CCH2CH2CHCHCH2CH2CH])(EtCp)* has a ring that lies on the slab, and holds its Ir by only one carbon, so it's well on the way to splitting.", "rev-vdW-DF2": -2.34, "r²SCAN+rVV10": -2.71, "optB88-vdW": -2.14, "RPBE": -0.7}, {"member": "Ir(211)", "note": "Ir(EtCp)(cod)* has a ring that lies on the slab, and holds its Ir by only one carbon, so it's well on the way to splitting. Ir(cyclo[CCH2CH2CHCHCH2CH2CH])(EtCp)* has a ring that lies on the slab, and holds its Ir by only one carbon, so it's well on the way to splitting.", "rev-vdW-DF2": -1.23, "r²SCAN+rVV10": -1.41, "optB88-vdW": -1.12, "RPBE": -1.52}], "agreement": {"margin": 0.05, "all methods but RPBE": {"on_each_member's_sign": {"agree": 3, "disagree": 0}, "on_each_pair's_order": {"agree": 3, "disagree": 0}}, "all methods": {"on_each_member's_sign": {"agree": 3, "disagree": 0}, "on_each_pair's_order": {"agree": 2, "disagree": 1}}, "r²SCAN+rVV10 against rev-vdW-DF2": {"on_each_member's_sign": {"agree": 3, "disagree": 0}, "on_each_pair's_order": {"agree": 3, "disagree": 0}, "mean_difference": -0.343, "mean_absolute_difference_as_percent_of_the_mean_size": 14.5, "mean_absolute_difference_in_changes_between_members_as_percent_of_their_mean_size": 13.0}, "optB88-vdW against rev-vdW-DF2": {"on_each_member's_sign": {"agree": 3, "disagree": 0}, "on_each_pair's_order": {"agree": 3, "disagree": 0}, "mean_difference": 0.183, "mean_absolute_difference_as_percent_of_the_mean_size": 7.7, "mean_absolute_difference_in_changes_between_members_as_percent_of_their_mean_size": 5.7}, "RPBE against rev-vdW-DF2": {"on_each_member's_sign": {"agree": 3, "disagree": 0}, "on_each_pair's_order": {"agree": 2, "disagree": 1}, "mean_difference": 1.02, "mean_absolute_difference_as_percent_of_the_mean_size": 51.3, "mean_absolute_difference_in_changes_between_members_as_percent_of_their_mean_size": 87.0}}}, {"quantity": "the barrier, as the rise from the reactants to the highest of them, the top and the products, in eV", "methods_and_checks": ["Plane-wave PAW DFT. rev-vdW-DF2 made the structures and vibrations, from starts that learned potentials proposed, and r²SCAN+rVV10, optB88-vdW and RPBE are single points on those structures. optB88-vdW is close kin to rev-vdW-DF2, so their agreement shows little, and RPBE has no dispersion, so it binds large fragments too weakly. A star marks what is adsorbed. Each fragment is alone in its cell on a clean face, where a film that grows is crowded and rough. Energies are electronic, with no zero-point energy unless they say so. Against 15 barriers of small molecules on Ru, Rh, Ir and NiAl, derived from measurements (three are those of functionals that match molecular beams, one of them RPBE), the mean absolute error was 0.41 eV (46% of the mean size) in rev-vdW-DF2, 0.50 (55%) in r²SCAN+rVV10, 0.35 (39%) in optB88-vdW and 0.16 (18%) in RPBE. On average rev-vdW-DF2 put the 7 from the gas 0.56 eV (77%) too low, the 5 splittings on the surface 0.29 eV (31%) too low and the 3 recombinations 0.28 eV (22%) too high. In rev-vdW-DF2, 29 differences between them of over 0.2 eV (0.87 on average) were 58% off, and 86% had the right sign. So rev-vdW-DF2 missed our pass mark (0.2 eV and 25%, with differences under 50% off and 85% right in sign). RPBE met it. Trends between faces are barely tested. No measured case had a halogen, a precursor or a large ligand, or was on Mo or a silicide. In all 26 whole reactions that were checked against tabulated enthalpies (of metal halides, carbonyls and RuO₄), all four methods put the way from the gaseous precursor to the film too far uphill, by a mean 1.6 to 1.9 eV a molecule (47% to 57% of the mean size). Their spread doesn't show this error, and how it's shared among the steps is unknown."], "members": [{"member": "Ir(100)", "note": "Ir(EtCp)(cod)* is taken as it lands from the gas, with no full bond from its Ir to the slab. A form with one may be much lower, and may be the one in which it lands on another face. Ir(cyclo[CCH2CH2CHCHCH2CH2CH])(EtCp)* has a ring that lies on the slab, and holds its Ir by only one carbon, so it's well on the way to splitting. The minimum just before the top, with the reactants side by side, lies 0.12 eV below them apart, so the barrier from there is that much higher.", "r²SCAN+rVV10": 1.79, "optB88-vdW": 1.82, "RPBE": 1.81}, {"member": "Ir(111)", "note": "Ir(EtCp)(cod)* is taken as it lands from the gas, with no full bond from its Ir to the slab. A form with one may be much lower, and may be the one in which it lands on another face. Ir(cyclo[CCH2CH2CHCHCH2CH2CH])(EtCp)* has a ring that lies on the slab, and holds its Ir by only one carbon, so it's well on the way to splitting. ", "r²SCAN+rVV10": 0.94, "optB88-vdW": 1.01, "RPBE": 1.52}, {"member": "Ir(211)", "note": "Ir(EtCp)(cod)* has a ring that lies on the slab, and holds its Ir by only one carbon, so it's well on the way to splitting. Ir(cyclo[CCH2CH2CHCHCH2CH2CH])(EtCp)* has a ring that lies on the slab, and holds its Ir by only one carbon, so it's well on the way to splitting. ", "rev-vdW-DF2": 1.01, "r²SCAN+rVV10": 1.06, "optB88-vdW": 1.12, "RPBE": 1.24}]}]}